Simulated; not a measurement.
{"formula": "Co4Ni", "space_group": "Immm", "property": "relaxed structure and formation energy", "method": {"name": "r²SCAN", "program": "dft", "known_error": "On magnetic metals in our tests, it missed measured formation enthalpies by 0.08 eV per atom and volumes by 2% on average. Its competing phases and elements may have used one too. Put on one zero, their energies agreed within 0.13 meV per atom in nine of ten, but about one magnetic run in fifty ended in another state."}, "notes": ["A learned potential took the relaxation's first steps, and DFT finished it. No distortion of lower symmetry was looked for, except any that an order of spins or orbitals brings, so the crystal may be unstable against one.", "The hull is built from a list of measured and predicted phases of these elements, in the same method. Most of those were relaxed by a learned potential and then loosely by DFT, which in a few left the potential's cell as it was.", "In our tests the cohesive energies of 22 transition metals missed by 0.4 eV per atom on average, and a compound carries its elements' errors in proportion.", "The states at the Fermi level are averaged over about 0.1 eV.", "A label such as Co1 counts that element's sites, in the structure's order.", "The formation energy is relative to ferromagnetic fcc Co (lower in r²SCAN than its usual form) and ferromagnetic fcc Ni.", "r²SCAN puts the magnetic metals Cr, Fe and Co too low in energy beside many of their compounds, so one that has been made can seem unstable, most of all where that element is among its competing phases. In our tests, the formation energies of CoSb, Co₂P, Zr₂Co, HfCo₂, FeGe, FeSi and Cr₃Si lay about 0.1 to 0.2 eV per atom above measured ones, but those of Pt's alloys with Cr or Fe (CrPt₃, FePt, FePt₃ and Fe₃Pt) lay about as far below.", "r²SCAN can give a metal moments that are too large, or that the real one lacks, and can choose the wrong order."], "values": {"formation_energy_eV_per_atom": 0.011, "energy_above_hull_meV_per_atom": 28, "cohesive_energy_eV_per_atom": 4.7, "band_gap_eV": 0.0, "states_at_fermi_level_per_eV_per_atom": 0.86, "unenhanced_sommerfeld_coefficient_mJ_per_K2_per_mol_of_atoms": 2.04, "density_g_per_cm3": 9.12, "volume_Å3_per_atom": 10.72, "magnetic_order": "ferromagnetic", "kind_of_order_is_decided_in_this_method": true, "net_moment_μB_per_formula_unit": 8.08, "dimensions_of_bonding": 3, "is_polar": false, "nearest_neighbours_Å": {"Co–Co": 2.47, "Ni–Ni": 2.47}, "neighbours": {"Co1": "11 Co (7 at 2.47 and 4 at 2.48 Å) and 1 Ni at 2.48 Å [cuboctahedron]", "Co2": "8 Co (7 at 2.47 and 1 at 2.51 Å) and 4 Ni at 2.48 Å [cuboctahedron]", "Ni": "2 Ni at 2.47 Å and 10 Co at 2.48 Å [cuboctahedron]"}, "lowest_mixture_of_other_formulas": [{"formula": "Co3Ni", "space_group": "P6_3/mmc", "share_of_atoms": 0.8, "formation_energy_eV_per_atom": -0.021, "structure_is_from": "the Materials Project"}, {"formula": "Co", "share_of_atoms": 0.2}], "energy_above_that_mixture_meV_per_atom": 28}, "structure": {"cell": {"a": 2.469, "b": 3.503, "c": 12.396}, "sites": [["Co", "4i", 0, 0, 0.1997], ["Co", "4i", 0, 0, 0.3988], ["Ni", "2a", 0, 0, 0]], "relaxed_in": "r²SCAN", "before_relaxation": {"source": "a calculated one from the Alexandria database", "space_group": "Immm", "cell": {"a": 2.473, "b": 3.549, "c": 12.415}, "sites": [["Co", "4i", 0, 0, 0.1997], ["Co", "4i", 0, 0, 0.3985], ["Ni", "2a", 0, 0, 0]]}}, "notes_on_the_results": {"notes": ["Another structure of this formula, one from Alexandria in space group I4/m, lies 1 meV per atom below the crystal, which counts as a tie, and has nearly the same volume."]}, "run_times": {"relaxation_and_ground_state": ["The learned potential PET-OMat, first guess at the structure, which DFT may not use (5 atoms): 8 s on 4 vCPUs (AMD EPYC).", "r²SCAN single point, 9 runs: from 7 s (5 atoms, 160 k-points, spin-polarised) to 29 s (5 atoms, 1,620 k-points, spin-polarised) on 4 vCPUs (AMD EPYC), summing to 2.6 min.", "r²SCAN single point, 13 runs (spin-polarised): from 9 s to 20 s (both of those: 10 atoms, 480 k-points, light settings) on 16 vCPUs, summing to 2.7 min.", "r²SCAN relaxation, 6 runs (spin-polarised): from 10 s (5 atoms, 675 k-points, 6 steps) to 38 s (20 atoms, 176 k-points, 9 steps) on 16 vCPUs (AMD EPYC), summing to 2.2 min.", "r²SCAN single point, 5 runs (spin-polarised, light settings): from 41 s (5 atoms, 972 k-points) to 75 s (10 atoms, 486 k-points) on 4 vCPUs (AMD EPYC), summing to 4.3 min.", "r²SCAN single point (10 atoms, 480 k-points, spin-polarised, light settings): 2.5 min on 16 vCPUs (AMD EPYC).", "r²SCAN single point with band energies (5 atoms, 1,620 k-points, bands at 591 k-points, spin-polarised): 17 s on 16 vCPUs (AMD EPYC).", "Together these used 2.5 vCPU-hours."]}}